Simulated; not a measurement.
{"series": "Competing phases: rutile TiO₂ with n times 1 Gd for Ti and 1 Ta for Ti, in the lowest arrangement found, stress-free", "what_changes": "the share", "about": "These values are gathered from the members' own records, and the series may have further members that aren't given here. A pair of members is compared in the methods that have both. The methods disagree on it if two put it in opposite orders, each by more than any stated margin, and it's otherwise too close to tell if one is within that margin. Signs are counted likewise. A percentage is null where the mean size is within the margin. Agreement between methods doesn't show that they're right.", "quantities": [{"quantity": "the anatase phase's energy over the rutile one's, in meV per formula unit", "methods_and_checks": [{"for": ["n = 0"], "about": "DFT in VASP at 0 K, in small ordered cells, from structures that the learned potential PET-MAD proposed. Each functional has its own relaxations, but for HSE06, which is on the r²SCAN+rVV10 structures. Of the checks against measurements that bear on such cells, r²SCAN+rVV10 passed none and missed 1, as the members' records say. Every method here puts undoped anatase, brookite and α-PbO₂-type TiO₂ below rutile, though all three are measured to lie above it."}, {"for": ["n = 1 in 16 formula units, Ti₁₄GdTaO₃₂", "n = 1 in 8 formula units, Ti₆GdTaO₁₆"], "about": "DFT in VASP at 0 K, in small ordered cells, from structures that the learned potential PET-MAD proposed. Each functional has its own relaxations, but for HSE06, which is on the r²SCAN+rVV10 structures. Of the checks against measurements that bear on such cells, r²SCAN+rVV10 passed none and missed 1, as the members' records say. A doped cell is one arrangement in one shape of cell, either of which can decide the sign of a change. Every method here puts undoped anatase, brookite and α-PbO₂-type TiO₂ below rutile, though all three are measured to lie above it."}], "members": [{"member": "n = 0", "r²SCAN+rVV10": -4.3, "PBEsol": -62.8, "LDA": -34.6, "HSE06": -91.3}, {"member": "n = 1 in 16 formula units, Ti₁₄GdTaO₃₂", "r²SCAN+rVV10": 10.8, "PBEsol": -50.6, "LDA": -19.6, "HSE06": -85.7}, {"member": "n = 1 in 8 formula units, Ti₆GdTaO₁₆", "note": "As the cell repeats, its added Gd and Ta atoms form endless rows of sites under 4.7 Å apart. ", "r²SCAN+rVV10": -25.4, "PBEsol": -79.8, "LDA": -53.6, "HSE06": -115.8}], "agreement": {"margin": 1.5, "all methods": {"on_each_member's_sign": {"agree": 2, "disagree": 1}, "on_each_pair's_order": {"agree": 3, "disagree": 0}}, "PBEsol against r²SCAN+rVV10": {"on_each_member's_sign": {"agree": 2, "disagree": 1}, "on_each_pair's_order": {"agree": 3, "disagree": 0}, "mean_difference": -58.1, "mean_absolute_difference_as_percent_of_the_mean_size": 430.4, "mean_absolute_difference_in_changes_between_members_as_percent_of_their_mean_size": 19.3}, "LDA against r²SCAN+rVV10": {"on_each_member's_sign": {"agree": 2, "disagree": 1}, "on_each_pair's_order": {"agree": 3, "disagree": 0}, "mean_difference": -29.6, "mean_absolute_difference_as_percent_of_the_mean_size": 219.5, "mean_absolute_difference_in_changes_between_members_as_percent_of_their_mean_size": 6.1}, "HSE06 against r²SCAN+rVV10": {"on_each_member's_sign": {"agree": 2, "disagree": 1}, "on_each_pair's_order": {"agree": 3, "disagree": 0}, "mean_difference": -91.3, "mean_absolute_difference_as_percent_of_the_mean_size": 676.3, "mean_absolute_difference_in_changes_between_members_as_percent_of_their_mean_size": 26.2}}}, {"quantity": "the α-PbO₂-type phase's energy over the rutile one's, in meV per formula unit", "methods_and_checks": [{"for": ["n = 0"], "about": "DFT in VASP at 0 K, in small ordered cells, from structures that the learned potential PET-MAD proposed. Each functional has its own relaxations, but for HSE06, which is on the r²SCAN+rVV10 structures. Of the checks against measurements that bear on such cells, r²SCAN+rVV10 passed none and missed 1, as the members' records say. Every method here puts undoped anatase, brookite and α-PbO₂-type TiO₂ below rutile, though all three are measured to lie above it."}, {"for": ["n = 1 in 16 formula units, Ti₁₄GdTaO₃₂", "n = 1 in 8 formula units, Ti₆GdTaO₁₆"], "about": "DFT in VASP at 0 K, in small ordered cells, from structures that the learned potential PET-MAD proposed. Each functional has its own relaxations, but for HSE06, which is on the r²SCAN+rVV10 structures. Of the checks against measurements that bear on such cells, r²SCAN+rVV10 passed none and missed 1, as the members' records say. A doped cell is one arrangement in one shape of cell, either of which can decide the sign of a change. Every method here puts undoped anatase, brookite and α-PbO₂-type TiO₂ below rutile, though all three are measured to lie above it."}], "members": [{"member": "n = 0", "r²SCAN+rVV10": -26.6, "PBEsol": -22.4, "LDA": -28.5, "HSE06": -6.2}, {"member": "n = 1 in 16 formula units, Ti₁₄GdTaO₃₂", "note": "The α-PbO₂-type cell ends in another form in the LDA than in r²SCAN+rVV10 and PBEsol, so their values are for different structures, in which some distances differ by about 0.7 Å or more, even at one volume. The α-PbO₂-type cell is partly rebuilt, since in r²SCAN+rVV10 its framework has 2 bonds that the ideal phase lacks. The α-PbO₂-type cell is partly rebuilt, since in PBEsol its framework has 1 bond that the ideal phase lacks. The α-PbO₂-type cell is partly rebuilt, since in the LDA its framework has 3 bonds that the ideal phase lacks. ", "r²SCAN+rVV10": -57.6, "PBEsol": -49.0, "LDA": -61.1, "HSE06": -39.2}, {"member": "n = 1 in 8 formula units, Ti₆GdTaO₁₆", "note": "As the cell repeats, its added Gd and Ta atoms form endless rows of sites under 4.7 Å apart. The α-PbO₂-type cell is partly rebuilt, since its framework has 4 bonds that the ideal phase lacks. ", "r²SCAN+rVV10": -119.2, "PBEsol": -103.8, "LDA": -149.5, "HSE06": -66.4}], "agreement": {"margin": 1.5, "all methods": {"on_each_member's_sign": {"agree": 3, "disagree": 0}, "on_each_pair's_order": {"agree": 3, "disagree": 0}}, "PBEsol against r²SCAN+rVV10": {"on_each_member's_sign": {"agree": 3, "disagree": 0}, "on_each_pair's_order": {"agree": 3, "disagree": 0}, "mean_difference": 9.4, "mean_absolute_difference_as_percent_of_the_mean_size": 13.9, "mean_absolute_difference_in_changes_between_members_as_percent_of_their_mean_size": 12.1}, "LDA against r²SCAN+rVV10": {"on_each_member's_sign": {"agree": 3, "disagree": 0}, "on_each_pair's_order": {"agree": 3, "disagree": 0}, "mean_difference": -11.9, "mean_absolute_difference_as_percent_of_the_mean_size": 17.6, "mean_absolute_difference_in_changes_between_members_as_percent_of_their_mean_size": 30.7}, "HSE06 against r²SCAN+rVV10": {"on_each_member's_sign": {"agree": 3, "disagree": 0}, "on_each_pair's_order": {"agree": 3, "disagree": 0}, "mean_difference": 30.5, "mean_absolute_difference_as_percent_of_the_mean_size": 45.0, "mean_absolute_difference_in_changes_between_members_as_percent_of_their_mean_size": 37.1}}}]}